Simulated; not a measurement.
{"formula": "CuZnF4", "space_group": "I-4", "property": "effective masses", "method": {"name": "r²SCAN without spin–orbit coupling or phonons, as the bare bands' conductivity masses, averaged over each edge's carriers at 300 K", "program": "The DFT code and BoltzTraP2 26.3.1"}, "notes": ["A carrier's mass is the harmonic mean over directions.", "The distance to the next band is the least at one k-point, among the states within 0.1 eV of the edge.", "A density-of-states mass is that of one band with both spins which would hold as many carriers.", "The moments are held in their order, which a real crystal may have lost at 300 K. Another order, even of nearly the same energy, can halve or double a heavy mass.", "Values are capped at 50 mₑ. A heavier mass is only rough, and the interpolation's noise can make it far too light.", "Coordinates of k are in the reciprocal axes of the conventional cell.", "The remaining notes are on the crystal's structure and ground state.", "r²SCAN can choose the wrong magnetic order, or give one to a crystal that really has none."], "caution": "Some of these results are doubtful; see the notes after them.", "values": {"electron_mass_mₑ": "over 50", "electron_masses_by_direction_mₑ": {"in the ab plane": 42, "along c": "over 50"}, "electron_density_of_states_mass_mₑ": 27, "effective_density_of_conduction_states_at_300_K_per_cm3": 3.5e+21, "conduction_bottom_at": "near k = (0.26, 0.6, 0.01)", "distance_to_the_next_conduction_band_of_its_spin_eV": 1.62, "distance_to_the_conduction_bottom_of_the_other_spin_eV": 1.52, "hole_mass_mₑ": 23, "hole_masses_by_direction_mₑ": {"in the ab plane": 20, "along c": 32}, "hole_density_of_states_mass_mₑ": 10, "effective_density_of_valence_states_at_300_K_per_cm3": 8e+20, "valence_top_at": "Γ", "distance_to_the_next_valence_band_of_its_spin_eV": 0.63, "distance_to_the_valence_top_of_the_other_spin_eV": 0.27}, "structure": {"cell": {"a": 5.832, "c": 5.131}, "sites": [["Cu", "2a", 0, 0, 0], ["Zn", "2c", 0, 0.5, 0.25], ["F", "8g", 0.1501, 0.2836, 0.0276]], "relaxed_in": "r²SCAN", "starting_structure": "a calculated one from the Alexandria database"}, "ground_state": {"method": "r²SCAN", "program": "dft", "energy_above_hull_meV_per_atom": 148, "magnetic_order": "ferromagnetic", "kind_of_order_is_decided_in_this_method": false}, "notes_on_the_results": {"notes": ["Electrons, whose edge lies at a point near k = (0.26, 0.6, 0.01): 42.0 mₑ in the ab plane and 130 along c, with a harmonic mean of 54. Their density-of-states mass, that of one band with both spins which would hold as many carriers as all their valleys do, is 26.9 mₑ. At the edge's own wavevector, the next band of its spin lies 4.17 eV higher. Among the states within 0.1 eV of the edge, that vertical distance falls to about 1.62 eV. The other spin's edge lies about 1.52 eV higher.", "HSE06 puts the conduction bottom at zone-boundary point k = (0.5, 0.5, 0), so the electrons' masses may differ from these.", "The gap of these bands, 2.44 eV, is well under HSE06's, 5.36, but HSE06 can overstate the gaps of such compounds, so either may be the nearer.", "The remaining notes are on the crystal's structure and ground state.", "Another structure of this formula, one from the Materials Project in space group C2/c, lies 114 meV per atom below the crystal.", "The magnetic order is undecided, since the lowest states are too close to rank with confidence.", "Without a U, the gap in r²SCAN of a compound with moments on an open d shell can be several times too narrow."], "on_the_method": {"known_error": "We have no test on magnets or on bands as narrow as its electrons' and holes', whose masses depend strongly on the functional, and whose real carriers often hop as small polarons."}}, "run_times": {"this_property": ["r²SCAN single point with band energies, 3 runs (6 atoms, 8×8×8 k-mesh, spin-polarised): from 15 s (bands at 1 k-point) to 42 s (bands at 87 k-points) on 4 vCPUs (Intel Xeon), summing to 90 s.", "r²SCAN single point with band energies, 2 runs (6 atoms, 8×8×8 k-mesh, bands at 320 k-points, spin-polarised): 17 to 23 s each on 16 vCPUs (Intel Xeon).", "BoltzTraP2, band interpolation and Boltzmann transport (6 atoms, 5 bands, 99 irreducible k-points): 8 s on 4 vCPUs (AMD EPYC).", "Together these used 17 vCPU-minutes."]}}